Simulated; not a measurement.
{"formula": "La3EuO4Cl4", "space_group": "Pmm2", "property": "band gap", "method": {"name": "HSE06, without phonons or spin–orbit coupling", "program": "dft", "known_error": "We have no test on trivalent europium, whose empty 4f level may set the gap, and in our tests on three chalcogenides of divalent europium, whose gaps start from 4f levels, HSE06 was 1 to 1.5 eV narrower than the measured gap."}, "notes": ["The least direct gap is taken within one spin.", "HSE06 with spin–orbit coupling isn't set up here for magnets.", "Spin–orbit coupling, which is left out, splits a partly filled f shell, and may change this gap markedly.", "Coordinates of k are in the reciprocal axes of the conventional cell.", "The remaining notes are on the crystal's structure and ground state.", "r²SCAN puts Eu's filled 4f levels too high, which narrows the gap of a compound of divalent Eu or closes it, and its volume can be 5% too small. It also binds trivalent Eu too weakly, by about 0.6 eV for each Eu atom beyond its usual error, in our test against measurement.", "r²SCAN can choose the wrong magnetic order, or give one to a crystal that really has none."], "caution": "The crystal's structure or ground state is in some doubt; see the notes after the results.", "structure": {"cell": {"a": 4.076, "b": 8.146, "c": 6.937}, "sites": [["La", "1a", 0, 0, 0], ["La", "2h", 0.5, 0.2521, 0.3536], ["Eu", "1b", 0, 0.5, 0.0108], ["O", "1c", 0.5, 0, 0.177], ["O", "1d", 0.5, 0.5, 0.1748], ["O", "2g", 0, 0.2555, 0.1759], ["Cl", "1a", 0, 0, 0.5452], ["Cl", "1b", 0, 0.5, 0.5513], ["Cl", "2h", 0.5, 0.2538, 0.8115]], "relaxed_in": "r²SCAN", "starting_structure": "a guess, made by putting other elements into another crystal's structure, and relaxing or resizing it with learned potentials"}, "values": {"band_gap_eV": 2.72, "gap_type": "indirect, but nearly direct", "valence_top_at": "zone-boundary point k = (0, 0.5, 0.5)", "conduction_bottom_at": "Γ", "least_direct_gap_eV": 2.73, "least_direct_gap_at": "zone-boundary point k = (0, 0.5, 0.5)", "band_gap_with_spin_orbit_eV": null}, "ground_state": {"method": "r²SCAN", "program": "dft", "energy_above_hull_meV_per_atom": 7, "band_gap_eV": 0.33, "magnetic_order": "ferromagnetic", "kind_of_order_is_decided_in_this_method": false}, "notes_on_the_results": {"notes": ["Both edges belong to the majority spin.", "The remaining notes are on the crystal's structure and ground state.", "Its Eu has a moment of about 6 μB, which marks it as trivalent, or nearly so. The real trivalent ion has no moment in its ground state, since its orbital moment, which is left out here, cancels its spin. r²SCAN also puts its one empty majority-spin 4f level at or just above the Fermi level, which closes any real gap or makes it far too narrow.", "The magnetic order is undecided, since the lowest states are too close to rank with confidence."]}, "run_times": {"this_property": ["HSE06 single point with band energies (12 atoms, 45 k-points, bands at 8 k-points, spin-polarised): 48 s on 16 vCPUs (Intel Xeon)."]}}